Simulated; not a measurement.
{"formula": "HfNbMo6", "space_group": "Amm2", "property": "plasma frequency and Fermi velocity", "method": {"name": "r²SCAN", "program": "The DFT code and BoltzTraP2 26.3.1", "known_error": "In our tests on 28 metals, its plasma frequencies missed the measured ones by 13% in the median and were mostly too high, most of all in the magnets Fe and FeSn, at 1.7 and 2.6 times the measured."}, "notes": ["BoltzTraP2 interpolated the bands from 12615 irreducible k-points. The sums over the Fermi surface are at 300 K, without spin–orbit coupling. The plasma frequency is Drude's, unscreened. All electrons are taken to have one mean free path λ, which isn't calculated. Correlations that make electrons heavier are left out."], "values": {"plasma_frequency_eV": 6.79, "rms_fermi_velocity_1e5_m_per_s": 7.4, "resistivity_times_mean_free_path_1e-16_ohm_m2": 8.41, "lowest_plasma_frequency_eV": 6.46, "highest_plasma_frequency_eV": 7.24, "resistivity_times_mean_free_path_along_best_axis_1e-16_ohm_m2": 7.63, "resistivity_times_mean_free_path_along_worst_axis_1e-16_ohm_m2": 9.32}, "structure": {"cell": {"a": 4.513, "b": 6.413, "c": 9.066}, "sites": [["Hf", "2a", 0, 0, 0], ["Nb", "2b", 0.5, 0, 0.2491], ["Mo", "2a", 0, 0, 0.4999], ["Mo", "2b", 0.5, 0, 0.7505], ["Mo", "4d", 0, 0.247, 0.7501], ["Mo", "4e", 0.5, 0.2428, 0.4996]], "relaxed_in": "r²SCAN", "starting_structure": "a calculated one from the Alexandria database"}, "ground_state": {"method": "r²SCAN", "program": "dft", "energy_above_hull_meV_per_atom": 54, "magnetic_order": "none"}, "notes_on_the_results": {"notes": ["The plasma frequency is 7.24 eV along b, 6.65 along c and 6.46 along a, with a root mean square of 6.79. On their own k-mesh, these sums have 0.53 states per eV and atom at the Fermi level.", "The resistivity times λ is 7.63 × 10⁻¹⁶ Ω m² along b, 8.44 along c and 9.32 along a, with a harmonic mean of 8.41."]}, "run_times": {"this_property": ["r²SCAN single point with band energies (8 atoms, 360 k-points, bands at 106 k-points): 32 s on 4 vCPUs (AMD EPYC).", "r²SCAN single point with band energies, 22 runs (8 atoms, 360 k-points): from 16 s (bands at 275 k-points) to 44 s (bands at 1,402 k-points) on 16 vCPUs (AMD EPYC), summing to 10 min.", "BoltzTraP2, band interpolation and Boltzmann transport, 4 runs (8 atoms, 10 bands): from 8 s (106 irreducible k-points) to 31 s (1,768 irreducible k-points) on 4 vCPUs (AMD EPYC), summing to 67 s.", "BoltzTraP2, band interpolation and Boltzmann transport, 2 runs (8 atoms, 10 bands): 1.7 min (4,741 irreducible k-points) and 10 min (12,615 irreducible k-points) on 32 vCPUs (AMD EPYC).", "Together these used 9.4 vCPU-hours."]}}